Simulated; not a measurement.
{"formula": "Zr3Ni4Bi4", "space_group": "I-42m", "property": "electronic permittivity and Born charges", "method": {"name": "HSE06 perturbation theory, with the ions held, on the structure from r²SCAN", "program": "dft", "known_error": "In our tests of HSE06 on 19 crystals without moments, the electronic permittivity was typically 2% from the measured one, and at worst 35% too low."}, "notes": ["The structure's stability wasn't tested in HSE06.", "The values leave out spin–orbit coupling."], "caution": "Some of these results are doubtful; see the notes after them.", "values": {"electronic_permittivity": null, "refractive_index": null, "principal_refractive_indices": null, "birefringence": null, "reflectance_below_the_gap": null, "electronic_polarisability_Å3_per_formula_unit": null, "electronic_permittivity_tensor": null, "born_charges_e": null}, "structure": {"cell": {"a": 6.205, "c": 12.228}, "sites": [["Zr", "2a", 0, 0, 0], ["Zr", "4d", 0, 0.5, 0.25], ["Ni", "8i", 0.2345, 0.2345, 0.1301], ["Bi", "4c", 0, 0.5, 0], ["Bi", "4e", 0, 0, 0.2682]], "relaxed_in": "r²SCAN", "starting_structure": "a calculated one from the Open Quantum Materials Database"}, "ground_state": {"method": "r²SCAN", "program": "dft", "energy_above_hull_meV_per_atom": 0, "magnetic_order": "none"}, "notes_on_the_results": {"notes": ["Those differ slightly, which adds to the error of any difference between the runs, and can by itself fail a check.", "The numbers that follow are only as calculated, and are too unsure to count as results. The response to a field didn't converge with the k-points of our usual mesh, and no finer one was run.", "Electronic permittivity ε∞, with the ions held: 18.17 in the plane of a and b and 17.69 along c, with a mean of 18.01. Well below the gap and above the vibrations, the mean gives a refractive index of 4.244, and the birefringence is 0.057, with the lower index for a field along c.", "Born charges in e, as means over directions: Zr1 +2.84 (principal values +2.12, +3.21 and +3.21), Zr2 +2.68, Ni −2.88 (principal values −3.17, −3.11 and −2.35), Bi1 +0.60 (principal values +0.25, +0.27 and +1.30), Bi2 +1.04 (principal values +0.77, +0.91 and +1.46).", "Where the gap without exact exchange is narrow or closed, as it is here, HSE06's electronic permittivity can be far off.", "The remaining notes are on the crystal's structure and ground state.", "Spin–orbit coupling narrows the gap in r²SCAN little, if at all. In our tests on such compounds of Pb, Bi or Po, that gap was typically 20 to 30% narrower than HSE06's, which may itself be too wide."]}, "run_times": {"this_property": ["HSE06 single point (11 atoms, 32 k-points): 51 s on 16 vCPUs (Intel Xeon).", "HSE06 DFPT permittivity and Born charges with their ground state (11 atoms, 32 k-points): 22 min on 16 vCPUs (Intel Xeon).", "r²SCAN DFPT permittivity and Born charges with their ground state (11 atoms, 32 k-points): 8.9 min on 4 vCPUs (Intel Xeon).", "r²SCAN DFPT permittivity and Born charges with their ground state (11 atoms, 5×5×5 k-mesh, further k-points of its own for the field's response): 46 s on 16 vCPUs (AMD EPYC).", "Together these used 7.0 vCPU-hours."]}}